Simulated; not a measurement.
{"material": "amorphous Sb₁₉Ge₁₈Te₆₃", "nominal_atomic_percent": {"Ge": 18.0, "Sb": 19.0, "Te": 63.0}, "how_its_cells_were_made": "A learned potential (a NEP) cooled 6 melts of about 100 atoms (starting temperature 1200 K) at 0.7 to 2.1 K/ps, under 0.3 GPa, and another, PET-MAD, annealed them. VASP, in r²SCAN+rVV10 without spin, then relaxed each glass's atoms and volume at 0 K. The melts were cooled under a load, which was chosen to bring six trial glasses near their measured densities. So fast a quench leaves more disorder than a real glass has, and the composition may really crystallise or unmix.", "remarks": ["Some of these results are doubtful; see the notes after them."], "cell": "Number 4 of 5. One cell's values scatter about the glass's.", "atoms_in_the_cell": {"Ge": 18, "Sb": 18, "Te": 62}, "structure": {"method": "A learned potential's quench, last relaxed in r²SCAN+rVV10 by our DFT code.", "cubic_cell_side_angstrom": 14.87, "positions_angstrom": {"Ge": [[11.35, 14.19, 0.95], [0.52, 8.28, 14.63], [5.48, 0.95, 12.09], [8.8, 0.16, 13.42], [8.17, 4.4, 11.81], [6.73, 1.06, 1.62], [4.75, 8.22, 1.58], [5.62, 11.55, 2.99], [1.55, 11.08, 2.14], [0.53, 7.34, 8.01], [12.96, 0.91, 8.13], [13.63, 9.6, 10.72], [14.77, 3.97, 7.04], [13.21, 1.56, 13.28], [1.49, 5.44, 9.85], [13.04, 12.84, 5.48], [2.26, 0.02, 9.99], [10.13, 13.11, 9.85]], "Sb": [[14.53, 12.16, 13.65], [11.36, 6.95, 13.13], [1.99, 12.29, 7.28], [8.51, 8.9, 1.86], [7.71, 9.36, 11.13], [10.83, 9.2, 8.17], [4.83, 0.19, 5.53], [3.9, 6.37, 12.44], [6.14, 12.59, 8.8], [3.8, 9.07, 9.57], [8.73, 4.42, 6.87], [9.6, 12.25, 3.99], [5.8, 7.17, 5.28], [9.02, 0.39, 6.54], [14.26, 4.4, 1.07], [0.64, 0.42, 1.5], [2.13, 3.2, 4.3], [12.43, 10.06, 1.83]], "Te": [[13.7, 12.7, 1.8], [5.13, 9.16, 12.32], [6.74, 13.63, 0.22], [14.33, 4.88, 13.23], [11.72, 4.53, 4.15], [1.95, 3.04, 1.12], [10.72, 4.13, 12.4], [2.16, 3.69, 12.02], [13.74, 4.4, 9.5], [9.1, 12.49, 7.36], [1.39, 7.65, 11.43], [8.75, 7.97, 13.62], [12.81, 1.88, 1.16], [2.46, 3.84, 7.21], [3.72, 12.49, 10.34], [10.86, 5.4, 0.55], [3.05, 6.58, 0.53], [11.61, 14.13, 13.1], [3.64, 9.64, 3.48], [6.62, 6.61, 2.6], [7.63, 6.23, 9.85], [6.36, 1.02, 7.78], [10.57, 1.58, 8.88], [10.82, 6.78, 9.59], [4.1, 14.14, 14.25], [9.28, 3.2, 4.31], [2.48, 8.69, 6.94], [3.21, 13.73, 2.0], [5.24, 2.56, 14.21], [2.14, 0.25, 7.33], [7.65, 10.11, 4.38], [6.17, 10.19, 0.55], [0.01, 8.74, 2.53], [0.81, 0.1, 13.53], [2.05, 10.6, 14.3], [14.41, 6.2, 5.58], [11.06, 7.14, 2.82], [12.9, 9.59, 13.87], [0.68, 12.61, 4.69], [11.81, 10.57, 4.91], [13.75, 9.5, 7.91], [13.56, 2.02, 5.76], [3.97, 2.21, 10.25], [1.64, 5.9, 3.68], [11.4, 5.66, 6.94], [7.83, 1.88, 11.13], [7.3, 14.45, 4.04], [11.54, 14.72, 4.48], [9.24, 1.6, 0.81], [6.58, 5.0, 13.8], [5.68, 4.41, 6.09], [13.28, 13.16, 8.08], [6.32, 9.74, 8.3], [7.78, 12.42, 11.31], [4.59, 12.24, 6.01], [9.71, 11.75, 1.15], [0.13, 11.84, 10.86], [4.67, 6.19, 9.45], [14.64, 1.76, 10.09], [8.53, 7.09, 6.02], [10.95, 10.54, 10.64], [4.9, 3.36, 3.68]]}}, "density": {"method": "The volume that VASP's r²SCAN+rVV10 gave after the learned potential's quench.", "known_error": "It was about 4% under the measured density in 32 chalcogenide glasses and films.", "g_per_cm3": 5.76}, "thermal_conductivity": {"method": "Calculated by the harmonic theory of Allen and Feldman, in r²SCAN+rVV10 without spin, by our plane-wave PAW DFT code. That relaxed the cell's atoms again at its volume, to 0.003 eV/Å, and found its force constants by perturbation theory, at 300 eV and Γ. They were interpolated to 4×4×4 wavevectors. The long-ranged forces of the Born charges are left out in this cell, where the filled and empty levels at that k-point, which may be a defect's, lie within 0.5 eV, and the levels there are smeared by 0.05 eV. A mode's diffusivity sums its couplings to the others by the heat flux, and we gave that sum's delta function a Gaussian's standard deviation of 0.28 meV, which is four spacings of the lower half of the modes. The modes have Bose–Einstein statistics, and the structure is frozen at every temperature. Anharmonicity, the long free paths of sound waves, any electrons' heat and a film's interfaces are left out.", "known_error": "It usually reads low, and it failed its check on changes. For about 35 chalcogenide glasses and films at room temperature, it gave a median of about 0.75 of the measured value, and 0.6 to 1.15 for eight in ten. Most bulk selenides read about 0.7, as did Ge₂Sb₂Te₅, the best-measured film, while one laboratory's films and two Te-rich glasses mostly read high. It followed the changes among bulk Ge–Ga–Se glasses, but among like tellurides it did worse than assuming none. Other temperatures are unchecked, and many such glasses soften or crystallise below 600 K.", "at_300_k_w_per_m_k": 0.165, "along_x_y_and_z_at_300_k_w_per_m_k": [0.197, 0.152, 0.146], "by_temperature_w_per_m_k": {"100 K": 0.155, "150 K": 0.161, "200 K": 0.163, "250 K": 0.165, "300 K": 0.165, "400 K": 0.166, "500 K": 0.166, "600 K": 0.166}}, "notes_on_the_results": {"remarks": ["4 of the 6 melts showed Bragg peaks at first, and ended amorphous only when cooled again, faster.", "1 of the 6 melts ended with crystallites or stacked layers, and is left out."]}, "run_times": ["r²SCAN+rVV10 relaxation, perturbation theory and Allen–Feldman sums in our DFT code (98 atoms): 1,405 s on 16 vCPUs (AMD EPYC)."]}